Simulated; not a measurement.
{"formula": "La2PtAg", "space_group": "P4/mmm", "property": "orbital make-up of the electronic states", "method": {"name": "r²SCAN, with Löwdin's projections of the states", "program": "our DFT code", "known_error": "In our tests on 61 crystals, our DFT code and VASP agreed within 0.05 eV on a centre and 1 point on a share nine times in ten, but another choice of orbitals often changes a share by 10 to 60% of itself, and typically moves a centre by 0.1 eV, or by 0.3 for an early metal's d and 0.7 for a metal's p."}, "notes": ["Our DFT code projects the states on free atoms' orbitals, made orthogonal by Löwdin's method, and our own script averages over energy, so counts and shares are approximate.", "A shell's centre is the mean energy of the middle 80% of its filled states, over all its element's atoms, and its marks are the means around their 10% and 90% points. Its count includes its share of the bonds, so a formally empty shell has one too.", "Energies are from the Fermi level, and states are counted down to −12 eV, or −17 for La 5d. A shell may have gaps between its marks, so its centre is a mean and needn't be a level. Weight in a distant band can pull a mark far out, and the centre too.", "Densities of states are of both spins, and are converged to about 5%, except beside narrow peaks and in dips. Those at the Fermi level are averaged over about 0.1 eV, so beside a steep edge they take in its tail.", "The rest of the states lies in shells that aren't named, such as most elements' outer s, or in no orbital, as between the atoms. Most metals' empty p shells aren't projected on, so their neighbours' counts and shares take in part of that weight.", "The d shell of La is wide enough to take in part of the neighbours' states, so its weight in the filled states and at the Fermi level can be too high.", "The f shell of La is empty in the free atom, so its count is mixed in from other states, and its weight in the filled states and at the Fermi level depends much on the projection.", "These states are calculated without spin–orbit coupling, which would split Pt 5d."], "structure": {"cell": {"a": 3.722, "c": 7.52}, "sites": [["La", "2g", 0, 0, 0.2309], ["Pt", "1c", 0.5, 0.5, 0], ["Ag", "1d", 0.5, 0.5, 0.5]], "relaxed_in": "r²SCAN", "starting_structure": "a calculated one from the Alexandria database"}, "values": {"filled_shells": {"La 5d": {"electrons_per_atom": 2.2, "centre_eV": -2.34, "lower_mark_eV": -4.8, "upper_mark_eV": -0.2}, "La 4f": {"electrons_per_atom": 0.2, "centre_eV": -2.08, "lower_mark_eV": -4.5, "upper_mark_eV": -0.1}, "Pt 5d": {"electrons_per_atom": 8.9, "centre_eV": -3.38, "lower_mark_eV": -4.1, "upper_mark_eV": -2.4}, "Ag 4d": {"electrons_per_atom": 9.7, "centre_eV": -5.12, "lower_mark_eV": -5.3, "upper_mark_eV": -4.7}}, "states_at_the_fermi_level_per_eV_per_atom": 1.01, "mean_states_per_eV_per_atom_in_ranges_from_the_fermi_level": {"−1.5 to 0 eV": 0.48, "−0.3 to 0 eV": 0.86, "0 to 0.3 eV": 0.95, "0 to 1.5 eV": 1.17}, "shares_at_the_fermi_level_percent": {"La 5d": 61, "La 4f": 7, "Pt 5d": 7, "Ag 4d": 2, "the rest": 22}, "states_at_the_fermi_level_per_eV_per_atom_of_its_element": {"La 5d": 1.24, "La 4f": 0.15, "Pt 5d": 0.28, "Ag 4d": 0.082}}, "ground_state": {"method": "r²SCAN", "program": "our DFT code", "energy_above_hull_meV_per_atom": 79, "magnetic_order": "none"}, "notes_on_the_results": {"notes": ["Within 1.5 eV of the Fermi level the density of states, per eV and atom and averaged over about 0.1 eV, is highest (2.00) at the upper end of that range. Within 1.5 eV of the Fermi level it is lowest (0.12) at the lower end of that range.", "The remaining notes are on the crystal's structure and ground state.", "The crystal lies 79 meV per atom above another structure of this formula, one built by analogy with a form of La₂CoAg, in space group P2_1/m."]}, "run_times": {"this_property": ["Our DFT code, r²SCAN single point with density of states (4 atoms, 500 k-points, 2,916-point k-mesh for the density of states): 47 s on 4 vCPUs (Intel Xeon)."]}}